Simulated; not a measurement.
{"formula": "LaFeBC", "space_group": "P4/nmm", "property": "Bader charges", "method": {"name": "r²SCAN, with Bader's analysis of the density", "program": "our DFT code", "known_error": "In our tests on over 100 crystals, our DFT code's and VASP's mean charges of an element differed by 0.01 e in the median, and by about 0.3 e at most, in perchlorates, where our DFT code's match a calculation with all the electrons."}, "notes": ["A Bader charge is not an oxidation state: in a salt it's usually smaller, and in an alloy it also counts how the atoms share the space.", "Our own script averages the atoms' charges, and gives any maximum of the density on a bond between two like atoms of a non-metal or metalloid to those atoms.", "Electrons between the atoms, as in an electride, count as an atom's unless the density has a maximum there.", "The remaining notes are on the crystal's structure and ground state.", "r²SCAN puts the magnetic metals Cr, Fe and Co too low in energy beside many of their compounds, so one that has been made can seem unstable, most of all where that element is among its competing phases.", "r²SCAN can give a metal moments that are too large, or that the real one lacks, and can choose the wrong order."], "structure": {"origin_choice": 2, "cell": {"a": 3.787, "c": 8.133}, "sites": [["La", "2c", 0.25, 0.25, 0.3317], ["Fe", "2a", 0.75, 0.25, 0], ["B", "2c", 0.25, 0.25, 0.8436], ["C", "2c", 0.25, 0.25, 0.6618]], "relaxed_in": "r²SCAN", "starting_structure": "a guess, made by putting other elements into a known structure and scaling its cell"}, "values": {"mean_charges_e": {"La": 1.66, "Fe": 0.29, "B": 0.17, "C": -2.12}, "mean_basin_volumes_Å3": {"La": 19.6, "Fe": 13.2, "B": 8.8, "C": 16.7}}, "ground_state": {"method": "r²SCAN", "program": "our DFT code", "energy_above_hull_meV_per_atom": 180, "magnetic_order": "antiferromagnetic"}, "run_times": {"this_property": ["Our DFT code, r²SCAN single point with Bader charges (16 atoms, 392 k-points, spin-polarised): 26 s on 16 vCPUs (Intel Xeon)."]}}